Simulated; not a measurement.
{"formula": "RbTl2In3Br6", "space_group": "C2/m", "property": "relaxed structure and formation energy", "method": {"name": "r²SCAN+rVV10", "program": "our DFT code"}, "notes": ["A learned potential took the relaxation's first steps, and DFT finished it. No distortion of lower symmetry was looked for, except any that an order of spins or orbitals brings, so the crystal may be unstable against one.", "The values with spin–orbit coupling rest on a further run, with no atom moved. All the others leave it out. In our tests on six compounds, our DFT code and VASP differed by 0.01 eV per atom on average in the coupling's effect on the formation energy.", "The hull is built from a list of measured and predicted phases of these elements, in the same method. Most of those were relaxed by a learned potential and then loosely by DFT, which in a few left the potential's cell as it was.", "Without spin–orbit coupling, which lowers free atoms of Tl, Pb, Bi and Po, the cohesive energy is too high.", "A label such as In1 counts that element's sites, in the structure's order.", "The formation energy is relative to bcc Rb, hcp Tl, fcc In and solid Br₂.", "Our list of phases has no other structure of this formula, so none was compared.", "Without spin–orbit coupling, the gap in r²SCAN+rVV10 of a halide of Tl or Pb is typically about 10% too narrow.", "With spin–orbit coupling a gap in r²SCAN+rVV10 is usually too narrow, so it needn't be nearer the real one than the gap without."], "values": {"formation_energy_eV_per_atom": -0.965, "energy_above_hull_meV_per_atom": 60, "cohesive_energy_eV_per_atom": 2.83, "band_gap_eV": 2.11, "gap_is_direct": false, "least_direct_gap_eV": 2.12, "density_g_per_cm3": 5.03, "volume_Å3_per_atom": 36.24, "magnetic_order": "none", "formation_energy_with_spin_orbit_eV_per_atom": -0.932, "band_gap_with_spin_orbit_eV": 1.97, "least_direct_gap_with_spin_orbit_eV": 2.0, "dimensions_of_bonding": 3, "is_polar": false, "nearest_neighbours_Å": {"In–Br": 3.22, "Tl–Br": 3.29, "Rb–Br": 3.35}, "neighbours": {"Rb": "6 Br (4 at 3.35 and 2 at 3.40 Å) [RbBr₆ octahedron, angles 87 to 93°]", "Tl": "6 Br (3 at 3.29, 1 at 3.30 and 2 at 3.35 Å) [TlBr₆ octahedron, angles 85 to 94°]", "In1 and In2": "6 Br at 3.22 to 3.37 Å [InBr₆ octahedron, angles 87 to 94°]", "Br1": "3 In (2 at 3.25 and 1 at 3.31 Å) and 3 Tl (1 at 3.30 and 2 at 3.35 Å)", "Br2": "3 In (1 at 3.22 and 2 at 3.37 Å), 2 Tl at 3.29 Å and 1 Rb at 3.40 Å", "Br3": "3 In (2 at 3.27 and 1 at 3.35 Å), 1 Tl at 3.29 Å and 2 Rb at 3.35 Å"}, "lowest_mixture_of_other_formulas": [{"formula": "RbInBr3", "space_group": "P-3", "share_of_atoms": 0.417, "formation_energy_eV_per_atom": -1.4, "structure_is_by_analogy": true}, {"formula": "TlBr", "space_group": "Pm-3m", "share_of_atoms": 0.333, "formation_energy_eV_per_atom": -0.954, "structure_is_from": "the Materials Project"}, {"formula": "InBr", "space_group": "Cmcm", "share_of_atoms": 0.167, "formation_energy_eV_per_atom": -0.741, "structure_is_from": "the Materials Project"}, {"formula": "In", "share_of_atoms": 0.083}], "energy_above_that_mixture_meV_per_atom": 60}, "structure": {"cell": {"a": 20.295, "b": 4.695, "c": 9.345, "beta": 102.39}, "sites": [["Rb", "2a", 0, 0, 0], ["Tl", "4i", 0.3325, 0, 0.6514], ["In", "2c", 0, 0, 0.5], ["In", "4i", 0.333, 0, 0.1565], ["Br", "4i", 0.1664, 0, 0.6033], ["Br", "4i", 0.171, 0, 0.1034], ["Br", "4i", 0.5018, 0, 0.2572]], "relaxed_in": "r²SCAN+rVV10", "before_relaxation": {"source": "a calculated one from the Alexandria database", "space_group": "C2/m", "cell": {"a": 20.845, "b": 4.781, "c": 9.556, "beta": 103.19}, "sites": [["Rb", "2a", 0, 0, 0], ["Tl", "4i", 0.3331, 0, 0.6656], ["In", "2c", 0, 0, 0.5], ["In", "4i", 0.3335, 0, 0.1687], ["Br", "4i", 0.1676, 0, 0.585], ["Br", "4i", 0.1704, 0, 0.0828], ["Br", "4i", 0.5, 0, 0.2559]]}}, "notes_on_the_results": {"notes": ["Through its 6 Br, Tl shares edges with 4 Tl and 6 In, and corners with 6 In. Through its 6 Br, In1 shares edges with 4 Tl and 6 In, and corners with 2 Tl. Through its 6 Br, In2 shares edges with 4 Tl and 6 In, and corners with 5 Tl. That count leaves out Rb.", "No moments survive from a start with parallel spins.", "The band gap is indirect, from the zone-boundary point k = (0.5, 0.5, 0) to the zone-boundary point k = (1, 0, 0). The least direct gap lies at the zone-boundary point k = (0.5, 0.5, 0). Here k is in the reciprocal axes of the conventional cell."], "on_the_method": {"known_error": "On compounds with a large volume per atom in our tests, it missed measured formation enthalpies by 0.06 eV per atom and volumes by 1.7% on average. Its competing phases and elements may have used any of our builds. Put on one zero, their energies agreed within 0.13 meV per atom in nine of ten, but about one magnetic run in fifty ended in another state."}}, "run_times": {"relaxation_and_ground_state": ["The learned potential PET-MAD, first guess at the structure, which DFT may not use (12 atoms): 16 s on 4 vCPUs (Intel Xeon).", "Our DFT code, r²SCAN+rVV10 single point, 2 runs (12 atoms): 10 s (15 k-points) and 11 s (24 k-points, spin-polarised) on 4 vCPUs (Intel Xeon).", "Our DFT code, r²SCAN+rVV10 relaxation, 2 runs (12 atoms): 7 s (96 k-points, 2 steps) and 16 s (24 k-points, 11 steps) on 16 vCPUs (Intel Xeon).", "Our DFT code, r²SCAN+rVV10 single point with band energies, 2 runs (12 atoms, 25 k-points): 5 s (bands at 28 k-points) and 6 s (bands at 62 k-points) on 16 vCPUs (Intel Xeon).", "Our DFT code, r²SCAN+rVV10 single point with band energies (12 atoms, 25 k-points, bands at 15 k-points): 12 s on 4 vCPUs (Intel Xeon).", "Our DFT code, r²SCAN+rVV10+SOC single point with band energies, 2 runs (12 atoms, 15 k-points): 9 s (bands at 8 k-points) and 10 s (with a search for the band edges over many further k-points) on 16 vCPUs (Intel Xeon).", "Together these used 17 vCPU-minutes."]}}